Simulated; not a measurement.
{"film": "amorphous In–Ga–Zn oxide (In:Ga:Zn = 3:2:1)", "defect": "one H in an oxygen vacancy", "method": "Plane-wave PAW DFT in VASP 6.6.1, with the potentials In_d, Ga_d_GW, Zn, O and H, at 450 eV, in a periodic amorphous cell of about 72 metal atoms, made self-consistent at the one k-point (¼, ¼, ¼). Each run begins with a rough one in PBEsol, which in a charged cell gives a BRMIX warning, as it starts from neutral atoms. Every run is a single point at a structure that r²SCAN relaxed in our DFT code, in a cell that a learned potential had quenched. A defect's structure is a minimum from a search about one site. It needn't be the lowest there, nor its charge the stable one. The cell has one defect for about 100 O, and a uniform background cancels any charge. Its O are matched to the perfect film's by the least movement, which also names any vacant site, and a distance from the defect is from the nearest of that site and its H. r²SCAN and LAK are meta-GGAs, and HSE06 is a screened hybrid. A quadrupole coupling, as NMR sees it, is C_Q = eQV_zz/h, where V_zz is the largest principal value in size of the electric field gradient at the nucleus, with the atoms at rest and no spin. η is that tensor's asymmetry, from 0 to 1, and near 1 the sign of C_Q means little. Q is 2.85783 for ²H, −25.58 for ¹⁷O, 772 for ¹¹⁵In, 107 for ⁷¹Ga and 122 for ⁶⁷Zn, in mb (Pyykkö, Mol. Phys. 116, 1328, 2018), the last good to 8%. The cores are frozen, so their polarisation is left out. The atoms described are any H, any hydroxyl's O, the nearest metal to any H on metal and, where electrons are trapped, the nearby metal or pair of metals whose spheres gain most s electrons in r²SCAN. Beside an H, those must also match the metals that hold the electrons in our DFT code. If that leaves no O or no metal, the most changed one is added, which is that within 4 Å whose 1s level the defect moves most, up or down. In, Ga and Zn count as bonded to O within 2.65, 2.35 and 2.5 Å, and to H within 2.45, 2.2 and 2.25, and H to O within 1.3.", "film's_making": "The film is modelled by 8 cubic, periodic and stoichiometric cells of 174 atoms, with no surface and no hydrogen of their own. A learned potential cooled each from a melt, at 10 K/ps from 1,900 to 700 K, at no pressure. r²SCAN relaxed the cells to zero pressure, though a cube keeps a shear stress of about 1 GPa, and aged them: it put a vacancy (neutral, and +2) or a proton at each O, or a hydride beside each metal atom, relaxed, undid that and relaxed again, and kept any form that was over 0.04 eV lower with no O–O or metal–metal bond. A wider search can still find lower ones. A sputtered or ALD film isn't made so, and its structure may differ.", "known_errors": "Against PySCF's r²SCAN with all electrons in 11 small molecules, the gradients at In, Ga and Zn were on average 10 to 12% too small with the usual potentials, and 2 to 4% with semicore ones, which free the next s and p shells. With either they were about 4% too small at O, and 3% too large at H. In four cells of amorphous InGaZnO₄, semicore potentials raised In's by 10%, Ga's by 9% and Zn's by 4%. No value here is corrected for that. In five defects' cells with the usual potentials, a cutoff of 600 eV or four k-points moved an element's in r²SCAN by under 1% on average. No larger cell was tried, and no second code has repeated a film.", "lab_check": "Against seven measured couplings of Zn, Ga and O in crystalline oxides and hydroxides, r²SCAN's median miss was 20%, which misses our bar of 15%, LAK's 20% and HSE06's 18%. r²SCAN's were 20 to 26% too small at three Ga, 43% at the one Zn, and up to 17% too large at three O. With semicore potentials, which we tried afterwards, its median miss was 18%. We found none at In or H, or in a film.", "series": "Quadrupole couplings: single H atoms in oxygen vacancies in amorphous In–Ga–Zn oxide (In:Ga:Zn = 3:2:1)", "cell": {"name": "cell 7, site 111", "atoms_with_no_defect": "In36 Ga24 Zn12 O102", "side_Å": 13.07, "film's_density_g/cm³": 6.15}, "charge": "+1", "hydrogen_is": "H on metal", "metals_about_the_vacant_site_in_the_perfect_film": "In2Ga", "atoms_within_4_Å_of_the_defect_or_described_below,_by_their_numbers_in_this_cell,_xyz_in_Å": "the vacant site: -0.05 -0.07 0.08; H 173: 0.00 0.00 0.00; Ga 38: 0.03 1.69 -0.46; In 19: 0.17 -1.26 -1.75; In 22: 0.11 0.23 2.35; O 155: -0.33 0.85 -2.26; O 162: 0.88 2.02 1.32; O 141: 1.82 -2.14 -0.40; O 140: 2.20 -0.08 1.88; O 116: -2.44 -1.62 0.59; O 100: 0.16 -1.91 2.47; O 90: -1.47 2.78 0.01; O 157: -1.96 0.78 2.46; O 113: -1.84 -1.41 -2.30; O 91: 1.20 2.82 -1.32; In 0: 2.30 -2.13 1.83; Ga 39: 2.95 1.63 1.52; Ga 44: -3.06 -2.01 -1.10; In 13: -1.56 -3.11 1.82; O 152: 1.68 -1.36 -3.22", "nuclei": [{"nucleus": "²H of atom 173", "is": "an H on metal", "neighbours_(and_how_many_O_each_metal_has)": "Ga at 1.75 Å (4 O), In at 2.16 Å (5 O), In at 2.36 Å (5 O); nearest O at 2.44 and 2.57 Å", "C_Q_MHz": {"r²SCAN": -0.035, "LAK": -0.037, "HSE06": -0.036}, "η": {"r²SCAN": 0.83, "LAK": 0.81, "HSE06": 0.87}}, {"nucleus": "¹⁷O of atom 155", "is": "the most changed O within 4 Å", "neighbours_(and_how_many_O_each_metal_has)": "Ga at 2.02 Å (4 O), In at 2.17 Å (6 O), In at 2.23 Å (6 O), In at 2.23 Å (5 O)", "from_the_defect_Å": 2.44, "in_the_perfect_film": "Ga at 2.07 Å (5 O), In at 2.13 Å (6 O), In at 2.16 Å (6 O), In at 2.27 Å (6 O)", "moved_from_there_Å": 0.1, "in_the_perfect_film_in_r²SCAN": {"C_Q_MHz": 2.7, "η": 0.55}, "C_Q_MHz": {"r²SCAN": 3.16, "LAK": 2.94, "HSE06": 3.3}, "η": {"r²SCAN": 0.46, "LAK": 0.48, "HSE06": 0.41}}, {"nucleus": "⁷¹Ga of atom 38", "is": "the nearest metal to an H on metal", "neighbours": "O at 1.84, 1.92, 2.00 and 2.02 Å; H at 1.75 Å; nearest metal In at 3.04 Å", "from_the_defect_Å": 1.75, "in_the_perfect_film": "O at 1.85, 1.85, 1.94, 2.07 and 2.07 Å; nearest metal In at 3.05 Å", "moved_from_there_Å": 0.01, "in_the_perfect_film_in_r²SCAN": {"C_Q_MHz": -26.9, "η": 0.28}, "C_Q_MHz": {"r²SCAN": -13.8, "LAK": -13.9, "HSE06": -14.0}, "η": {"r²SCAN": 0.73, "LAK": 0.71, "HSE06": 0.75}}], "other_atoms_within_4_Å": {"columns": "the atom (and its neighbours), its distance from the defect in Å, C_Q in MHz in the perfect film in r²SCAN, the same here in r²SCAN, LAK and HSE06, and η here in r²SCAN", "rows": ["In 19 (5 O and 1 H, was 6 O) 2.16 229 -229 -226 -242 0.30", "In 22 (5 O and 1 H, was 6 O) 2.30 -70 204 203 213 0.65", "O 162 (In2Ga2) 2.57 -2.23 1.03 0.97 1.08 0.72", "O 141 (In3Ga) 2.83 -3.05 -2.45 -2.39 -2.48 0.89", "O 140 (In2Ga) 2.88 5.16 5.40 4.95 5.67 0.70", "O 116 (In2Ga) 2.91 5.34 4.44 4.06 4.68 0.27", "O 100 (In4) 3.02 1.14 1.32 1.21 1.42 0.84", "O 90 (In2GaZn) 3.15 3.22 3.19 2.94 3.35 0.73", "O 157 (In3Zn) 3.17 2.89 -3.43 -3.25 -3.61 0.75", "O 113 (In2Ga) 3.27 5.21 5.57 5.16 5.83 0.24", "O 91 (In2Ga) 3.34 -3.79 -3.61 -3.40 -3.78 0.81", "In 0 (6 O) 3.59 -173 -208 -206 -221 0.20", "Ga 39 (5 O) 3.70 11.8 15.7 15.7 16.1 0.57", "Ga 44 (4 O) 3.77 -9.0 6.2 6.2 6.4 0.77", "In 13 (5 O) 3.82 246 256 253 270 0.47", "O 152 (In3Zn) 3.88 3.76 3.73 3.48 3.93 0.22"]}, "run_times": ["r²SCAN ground state, with core levels and field gradients, in VASP, 2 runs (174 atoms): 694 to 1,096 s each on 16 vCPUs (Intel Xeon).", "LAK ground state, with core levels and field gradients, in VASP (174 atoms): 867 s on 16 vCPUs (Intel Xeon).", "HSE06 ground state, with core levels and field gradients, in VASP (174 atoms): 3,301 s on 16 vCPUs (AMD EPYC)."]}